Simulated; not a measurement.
{"material": "amorphous Ta₃₈Ga₂₆Ti₂₂Si₁₄ oxide", "nominal_atomic_percent": {"Ga": 8.5, "O": 67.32, "Si": 4.58, "Ta": 12.42, "Ti": 7.19}, "how_its_cells_were_made": "The learned potential PET-MAD-S 1.6 cooled 6 melts of about 100 atoms (starting temperature 3800 to 4400 K) at 84 to 96 K/ps, with its pressure corrected to DFT's, to 45% of their starting temperature, and then to 300 K in a few ps. VASP, in r²SCAN+rVV10 without spin, then relaxed each glass's atoms and volume at 0 K. Springs kept the hot anions from pairing. So fast a quench leaves more disorder than a real glass has, and the composition may really crystallise or unmix.", "cells": 6, "density": {"method": "The volume that VASP's r²SCAN+rVV10 gave after the learned potential's quench.", "known_error": "It was 4% from the measured density (root mean square) in 45 oxide glasses and dense films.", "g_per_cm3": 5.51}, "thermal_conductivity": {"method": "Calculated by the harmonic theory of Allen and Feldman, in r²SCAN+rVV10 without spin, by our plane-wave PAW DFT code. That relaxed each cell's atoms again at its volume, to 0.003 eV/Å, and found its force constants by perturbation theory, at 500 eV and Γ. They were interpolated to 4×4×4 wavevectors, with the long-ranged forces of the Born charges. A mode's diffusivity sums its couplings to the others by the heat flux, and we gave that sum's delta function a Gaussian's standard deviation of 1.1 to 1.2 meV, which is four spacings of the lower half of the modes. The modes have Bose–Einstein statistics, and the structure is frozen at every temperature. Anharmonicity, the long free paths of sound waves, any electrons' heat and a film's interfaces are left out.", "known_error": "It usually reads low, and it failed its check on films. For about 55 bulk oxide glasses at room temperature, it gave a median 0.8 of the measured value, and 0.65 to 1.1 for eight in ten. About a quarter of those were measured as diffusivities, which we multiplied by our own heat capacities. For 19 oxide and nitride films the median was 0.8 too, but that range was 0.5 to 1.6, and it predicted the changes between one laboratory's films no better than assuming none. In–Zn and In–Ga–Zn oxides read 0.45 to 0.75, and no oxide of Hf or Zr could be checked. Other temperatures are nearly unchecked, and the cold values can be much lower still, as Si₃N₄'s was at 100 K.", "numerical_tests": "In tests on three to fourteen oxide cells each, other k-points, a higher cutoff or HSE06 moved the value at 300 K by under 2%. Twice the atoms moved Al₂O₃'s by 2%, and SiO₂'s by −1 ± 8%. VASP's force constants, with our own sum, agreed within 3% in two cells.", "cautions": ["Some of these results are doubtful; see the notes after them."], "at_300_k_w_per_m_k": 0.705, "its_standard_error_over_the_cells": 0.01, "by_cell_at_300_k_w_per_m_k": {"1": 0.739, "2": 0.678, "3": 0.741, "4": 0.71, "5": 0.655, "6": 0.706}, "thermal_diffusivity_at_300_k_mm2_per_s": 0.316, "by_temperature_w_per_m_k": {"100 K": 0.366, "150 K": 0.495, "200 K": 0.586, "250 K": 0.654, "300 K": 0.705, "400 K": 0.773, "500 K": 0.813, "600 K": 0.839}, "notes_on_the_results": {"cautions": ["In cells 4 and 6, some interpolated modes away from Γ are imaginary, and are left out."]}}, "minimum_thermal_conductivity": {"method": "Cahill and Pohl's formula, for comparison, with the speeds of sound from Voigt's averages of VASP's r²SCAN+rVV10 elastic constants. For those a learned potential proposed how the ions follow a strain.", "known_error": "For about 75 oxides and nitrides, the value at 300 K was a median 1.0 times the measured one, and 0.7 to 1.6 for eight in ten. Such cells' Young's moduli average about a fifth under the measured ones, so the speeds are probably a tenth low.", "longitudinal_and_transverse_speeds_km_per_s": [4.66, 2.51], "at_300_k_w_per_m_k": 0.87, "at_high_temperature_w_per_m_k": 0.96}, "thermodynamics": {"method": "Our harmonic sums over the same r²SCAN+rVV10 modes of our DFT code, at constant volume.", "known_error": "They weren't checked against measurements. They leave out anharmonicity, expansion, the glass transition and the configurational entropy.", "heat_capacity_j_per_g_k": {"100 K": 0.166, "150 K": 0.249, "200 K": 0.315, "250 K": 0.365, "300 K": 0.404, "400 K": 0.457, "500 K": 0.489, "600 K": 0.51}, "vibrational_entropy_at_300_k_j_per_k_and_mole_of_atoms": 18.7, "zero_point_energy_mev_per_atom": 77.1}, "vibrations": {"method": "Our sums over the same harmonic r²SCAN+rVV10 modes and Allen–Feldman diffusivities of our DFT code, with the cells pooled. A participation ratio is 1 where all atoms share a mode's energy equally.", "known_error": "They weren't checked against measurements. In four cells of various glasses, VASP's wavenumbers agreed within about 5 cm⁻¹ (root mean square). So small a cell describes the lowest band poorly, and overstates a localised mode's participation ratio.", "columns": ["per cent of the modes", "their mean diffusivity in mm²/s", "per cent of the conductivity at 300 K", "their mean participation ratio at Γ", "per cent of the infrared intensity at Γ, by the Born charges of every cell"], "by_wavenumber_per_cm": {"0 to 100": [9.0, 0.558, 22.1, 0.24, 0.5], "100 to 200": [16.8, 0.368, 26.3, 0.38, 3.4], "200 to 300": [16.2, 0.318, 20.3, 0.41, 9.2], "300 to 400": [13.6, 0.25, 12.1, 0.37, 12.0], "400 to 500": [11.1, 0.185, 6.3, 0.27, 12.6], "500 to 600": [9.2, 0.187, 4.4, 0.21, 15.7], "600 to 700": [7.1, 0.219, 3.2, 0.19, 14.8], "700 to 800": [5.3, 0.292, 2.6, 0.17, 11.2], "800 to 900": [4.6, 0.256, 1.5, 0.17, 9.2], "900 to 1000": [4.4, 0.207, 0.9, 0.13, 6.6], "1000 to 1100": [2.4, 0.141, 0.3, 0.07, 4.1], "1100 to 1200": [0.4, 0.069, 0.0, 0.03, 0.7]}}, "dielectric_response": {"method": "Perturbation theory in r²SCAN+rVV10 by our DFT code, on a shifted 2×2×2 mesh, with the ions' part from the harmonic modes at Γ. One soft mode can dominate that part in a cell, so these are medians over every cell.", "known_error": "These weren't themselves checked against measurements. In 356 oxide cells both constants were a median 2% above those of a method in VASP, whose static constant erred by about 25% against measured oxides. That one was 1.6 to 1.8 times too high for five of nine films with much La or Zr, and only 0.4 to 0.6 of the four highest measured constants, those of Nb₂O₅, SrTa₂O₆, LaLuO₃ and a bismuth borate.", "electronic_dielectric_constant": 3.85, "static_dielectric_constant": 13.9, "mean_born_charges_e": {"Ga": 3.25, "O": -2.23, "Si": 3.77, "Ta": 5.82, "Ti": 4.64}}, "run_times": ["r²SCAN+rVV10 relaxation, perturbation theory with a field and Allen–Feldman sums in our DFT code, 6 runs (98 to 101 atoms): 535 to 648 s each on 16 vCPUs (AMD EPYC)."]}